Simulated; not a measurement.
{"fragment": "SiH2Cl", "formula": "SiH2Cl", "covered_by": "CO*, 4 in the cell, or 3.4 a nm²", "face": "CoSi(100)", "about": "Part of a network of reactions for the thermal atomic layer deposition of CoSi on itself. The slab was cut from the crystal at rev-vdW-DF2's lattice (a = 4.419 Å), and is 7.5 Å thick, with its lowest 50% of atoms held and Co and Si outermost. In rev-vdW-DF2 it had the lowest surface energy, by only 1 to 3%, of 29 endings of 6 low-index faces that aren't polar, each in its smallest cell, at chemical potentials midway between those of the film's equilibria with its two neighbouring solids. In rev-vdW-DF2's tests of this slab with Cl, CO and an adatom, a finer k-mesh than the energies' moved an energy of adsorption by up to 0.008 eV (0.5%), a wider cell (where the site was the same) by 0.005 eV (0.3%), and more held layers by 0.01 eV (0.7%), where the percentages are of those energies' mean size. The clean slab has no moment in rev-vdW-DF2, but r²SCAN+rVV10 has a magnetic state that is 20 meV an atom lower, which isn't used.", "method": "Plane-wave PAW DFT in our DFT code. rev-vdW-DF2 made the structures and vibrations, from starts that learned potentials proposed, and r²SCAN+rVV10, optB88-vdW and RPBE are single points on those structures. optB88-vdW is close kin to rev-vdW-DF2, so their agreement shows little. RPBE has no dispersion, so it binds large fragments too weakly, to the slab and to each other. A star marks what is adsorbed. Energies are electronic, with no zero-point energy unless they say so. PET-MAD ran with D3 dispersion. The slab is Co48Si48, with its lowest 48 atoms held, in a cell of 1.17 nm² by 25 Å, with a dipole correction. Its k-mesh is 2×2 shifted for structures and 3×3 for energies, which are extrapolated from a Gaussian smearing of 0.2 eV. Each energy had a search for lower electronic states. rev-vdW-DF2's also tested for a magnet, and the other methods have spin only where it found one. In a bond or a structure the slab's atoms are marked (s) and the layer's (l), and z is from the slab's highest atom under the layer alone. Atoms count as bonded within 1.22 times the sum of their covalent radii plus 0.1 Å, and hollows of different stacking aren't told apart. Wavenumbers are with the slab held still, so by the reduced mass the stretch of a bond to one of its atoms is too low, by up to about half where that atom is much the lighter. The layer is held still too, so the stretch of a heavy atom's bond to one of its light atoms can be several times too low. The layer's copies are spectators, and whatever the equation names is added to them. Every structure has that same count, which stay whole on the slab but are arranged anew, and its energy is taken against the layer alone, as its own search arranged it, which needn't be the lowest way. What is added can squeeze the spectators into the rest of a small cell, which can cost more than on a wide face at this coverage. Only a metal atom that is added, bare or in a complex, may bond to spectators, and not if one of its ligands is their like. Any other bond to one counts as another species, and so as another step. Whether such a layer would form, or last at a process's temperature, isn't tested here.", "the_layer_alone_in_rev-vdW-DF2": {"copies_by_their_bonds": {"C to 1 Co": 4}}, "known_errors": ["Against 9 binding energies of H, O and small molecules on Ru, Rh and Ir, derived from measurements, the mean absolute error was 0.33 eV (29% of the mean size) in rev-vdW-DF2, 0.49 (43%) in r²SCAN+rVV10, 0.33 (29%) in optB88-vdW and 0.29 (25%) in RPBE. In rev-vdW-DF2, all of them were too strong. RPBE's error is mostly that of NH₃ and two alkanes, which it binds too weakly or not at all. In rev-vdW-DF2, 7 differences between them of over 0.2 eV (0.61 on average) were 25% off, and 100% had the right sign. So rev-vdW-DF2 missed our pass mark (0.2 eV and 25%, with differences under 50% off and 85% right in sign). Trends between faces are barely tested. No measured case had a halogen, a precursor or a large ligand, or was on Mo or a compound.", "That check is of clean faces. Among spectators only two values were checked, water's binding among O on Ru and CO's barrier to burning among O on Rh (with 0.44 of a layer, against the measured 0.5), and the mean absolute error was 0.18 eV (20% of the mean size) in rev-vdW-DF2, 0.33 (37%) in r²SCAN+rVV10, 0.18 (21%) in optB88-vdW and 0.27 (30%) in RPBE. These are too few for a pass.", "A lower arrangement may exist. A fragment that is no step's reactant has seldom had such a start.", "Of 161 random states and tops on covered faces, a search twice as long from another seed found one lower by over 0.1 eV for 29 (18%), by 1.12 eV at most, and only a higher one for 25. It found one for 1 of the 2 that had none.", "In 14 random cases with no spin in the narrower cells, VASP's r²SCAN+rVV10 gave the saddles' heights over their two ends within 0.008 eV of this program's on average (1.0% of their mean size), and 0.04 eV at worst."], "search": "The learned potential PET-MAD relaxed 68 starts, and then 32 changes to the lowest. Some were set aside, as it bonded to a spectator (2 starts); it broke up (2 starts). Another learned potential relaxed the lowest again. DFT relaxed 4 of the proposed structures.", "reaction": "SiH4(g) + HCl(g) → SiH2Cl* + 1.5 H2(g)", "its_energy_eV": {"covered": {"rev-vdW-DF2": -2.34, "r²SCAN+rVV10": -2.65, "optB88-vdW": -2.19, "RPBE": -1.4, "range": "1.25 eV, 58% of their mean size (0.46 eV without RPBE)", "signs": "agree"}, "clean": {"rev-vdW-DF2": -2.28, "r²SCAN+rVV10": -2.54, "optB88-vdW": -2.12, "RPBE": -1.39}}, "rise_from_the_clean_face_eV": {"rev-vdW-DF2": -0.06, "r²SCAN+rVV10": -0.1, "optB88-vdW": -0.07, "RPBE": -0.01, "range": "0.09 eV, of values near zero (0.04 eV without RPBE)", "signs": "too near zero to tell"}, "in_rev-vdW-DF2": {"bonded": "Si to 2 Co and 3 Si; H to 1 Co; Cl to 1 Co", "bonded_on_the_clean_face": "Si to 2 Co and 2 Si; H to 1 Co; Cl to 1 Co", "bonds_to_the_slab_Å": {"Si1–Co(s)": [2.26, 2.27], "Si1–Si(s)": [2.69, 2.88, 2.92], "H3–Co(s)": [1.58], "Cl4–Co(s)": [2.48]}, "own_bonds_Å": {"Si1–H2": 1.49, "Si1–H3": 1.77, "Si1–Cl4": 2.23}, "bader_charge_e": -0.0, "bader_charges_e": {"Si1": 1.64, "H2": -0.61, "H3": -0.39, "Cl4": -0.65}, "work_function_eV": {"the_layer_alone": 5.53, "with_it": 5.44}, "wavenumbers_cm-1": "81 108 158 226 302 362 456 555 751 867 1637 2146", "to_the_nearest_spectators_Å": ["Si1–C(l) 3.88", "H3–C(l) 4.37", "Si1–C(l) 4.44"], "structure_Å": "Si1 0.00 0.00 1.29; H2 0.47 0.93 2.35; H3 -1.73 0.28 1.57; Cl4 0.74 -1.88 2.23; Co(s) 0.64 -0.25 -0.87; Si(s) -0.45 1.98 -0.75; Si(s) -1.04 -1.94 -0.26; Si(s) 2.20 1.31 -0.12; Co(s) -1.85 0.25 -0.01; Co(s) 1.11 -2.78 -0.05; C(l) 1.35 3.61 1.73; C(l) -4.91 -2.72 1.75; C(l) 4.40 0.37 1.76"}, "run_times": ["a search for a fragment's layers with the learned potential PET-MAD (132 atoms): 5,881 s on 16 vCPUs (AMD EPYC).", "anneals by molecular dynamics, and relaxations with a learned potential, and not DFT (104 atoms): 109 s on one shared H100.", "relaxations with a learned potential, and not DFT, 2 runs (104 to 108 atoms): 1 to 2 s each on one shared H100.", "rev-vdW-DF2 relaxation of a slab in our DFT code, 9 runs (104 to 108 atoms): 101 to 426 s each on 16 vCPUs (AMD EPYC, Intel Xeon).", "rev-vdW-DF2 single point on a slab in our DFT code, with a search for lower electronic states, 3 runs (104 to 108 atoms): 33 to 1,396 s each on 16 vCPUs (AMD EPYC, Intel Xeon).", "a search for a fragment's poses with the learned potential PET-MAD (100 atoms): 215 s on 16 vCPUs (AMD EPYC).", "a search for a fragment's poses among spectators with the learned potential PET-MAD (108 atoms): 352 s on 16 vCPUs (AMD EPYC).", "r²SCAN+rVV10 single point on a slab in our DFT code, with a search for lower electronic states, 2 runs (104 to 108 atoms): 158 to 232 s each on 16 vCPUs (AMD EPYC).", "optB88-vdW single point on a slab in our DFT code, with a search for lower electronic states, 2 runs (104 to 108 atoms): 50 to 113 s each on 16 vCPUs (AMD EPYC).", "RPBE single point on a slab in our DFT code, with a search for lower electronic states, 2 runs (104 to 108 atoms): 71 to 85 s each on 16 vCPUs (AMD EPYC, Intel Xeon).", "rev-vdW-DF2 force constants of an adsorbate by finite differences in our DFT code (108 atoms): 778 s on 16 vCPUs (Intel Xeon)."]}